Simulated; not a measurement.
{"formula": "BaIn(AsO4)2", "space_group": "C2/m", "property": "plasma frequency and Fermi velocity", "method": {"name": "r²SCAN", "program": "The DFT code and BoltzTraP2 26.3.1", "known_error": "In our tests on 28 metals, its plasma frequencies missed the measured ones by 13% in the median and were mostly too high, most of all in the magnets Fe and FeSn, at 1.7 and 2.6 times the measured."}, "notes": ["BoltzTraP2 interpolated the bands from 771 irreducible k-points. The sums over the Fermi surface are at 300 K, without spin–orbit coupling. The plasma frequency is Drude's, unscreened. All electrons are taken to have one mean free path λ, which isn't calculated. Correlations that make electrons heavier are left out.", "These are the figures of the magnetic order that is given, and can change much with that order.", "The remaining notes are on the crystal's structure and ground state.", "r²SCAN can give a metal moments that are too large, or that the real one lacks, and can choose the wrong order."], "caution": "The crystal's structure or ground state is in some doubt; see the notes after the results.", "values": {"plasma_frequency_eV": 1.08, "rms_fermi_velocity_1e5_m_per_s": 1.38, "resistivity_times_mean_free_path_1e-16_ohm_m2": 67.6, "lowest_plasma_frequency_eV": 0.32, "highest_plasma_frequency_eV": 1.74, "resistivity_times_mean_free_path_along_best_axis_1e-16_ohm_m2": 29.8, "resistivity_times_mean_free_path_along_worst_axis_1e-16_ohm_m2": 374, "spin_polarisation_of_current_percent": -100}, "structure": {"cell": {"a": 8.408, "b": 5.548, "c": 8.08, "beta": 94.29}, "sites": [["Ba", "2a", 0, 0, 0], ["In", "2c", 0, 0, 0.5], ["As", "4i", 0.3821, 0, 0.713], ["O", "4i", 0.2571, 0, 0.5347], ["O", "4i", 0.305, 0, 0.8971], ["O", "8j", 0.0055, 0.249, 0.2982]], "relaxed_in": "r²SCAN", "starting_structure": "a calculated one from the Alexandria database"}, "ground_state": {"method": "r²SCAN", "program": "dft", "energy_above_hull_meV_per_atom": 117, "magnetic_order": "ferromagnetic", "kind_of_order_is_decided_in_this_method": false}, "notes_on_the_results": {"notes": ["The plasma frequency is 1.74 eV along b, 0.62 along [10−1] and 0.32 at 3° from [101], with a root mean square of 1.08.", "The resistivity times λ is 29.8 × 10⁻¹⁶ Ω m² along b, 124 at 3° from [10−1] and 374 along [101], with a harmonic mean of 67.6.", "The mean plasma frequency is 0.02 eV for the majority spin and 1.08 eV for the minority spin, which add in squares. In these sums the two spins have 0.00 and 0.37 states per eV and atom. With one relaxation time, the current's spin polarisation is 100%, in favour of the minority spin.", "The remaining notes are on the crystal's structure and ground state.", "The magnetic order is undecided, since the lowest states are too close to rank with confidence.", "The ground state's Fermi level lies about 0.5 eV below a gap of about 3.5 eV, with 1 hole between them for every 12 atoms. The crystal's carriers and moments are those of holes in its anions' p bands. A functional without exact exchange spreads such holes too far, and so can a hybrid on the same symmetric structure. A real crystal would probably trap them, on single anions or in bonds between two, and not be a magnetic metal."]}, "run_times": {"this_property": ["r²SCAN single point with band energies, 5 runs (12 atoms, 480 k-points, spin-polarised): from 30 s (bands at 115 k-points) to 43 s (bands at 320 k-points) on 16 vCPUs (AMD EPYC), summing to 3.3 min.", "BoltzTraP2, band interpolation and Boltzmann transport, 3 runs (12 atoms, 10 bands): from 4 s (115 irreducible k-points) to 6 s (771 irreducible k-points) on 4 vCPUs (AMD EPYC), summing to 14 s.", "Together these used 53 vCPU-minutes."]}}